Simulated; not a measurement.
{"formula": "ZrMoGe", "space_group": "Pnma", "property": "electric field gradients and quadrupole couplings", "method": {"name": "r²SCAN", "program": "dft", "known_error": "In our tests on 74 crystals, 83 quadrupole couplings of various elements lay typically 10% from the measured ones, and within 25% four times in five, though small ones can be far off."}, "notes": ["The gradients are for atoms at rest. Vzz is the tensor's principal value of largest size. A coupling is the size of eQVzz/h, for the isotope's tabulated quadrupole moment Q (Stone, IAEA, INDC(NDS)-0833, 2021)."], "caution": "Some of these results are doubtful; see the notes after them.", "structure": {"cell": {"a": 7.028, "b": 3.574, "c": 8.343}, "sites": [["Zr", "4c", 0.0485, 0.25, 0.1676], ["Mo", "4c", 0.1277, 0.25, 0.5598], ["Ge", "4c", 0.2509, 0.25, 0.8615]], "relaxed_in": "r²SCAN", "starting_structure": "a calculated one from the Materials Project"}, "values": {"sites": {"Zr": {"Vzz_1e21_V_per_m2": 3.11, "asymmetry": 0.4, "isotope": "91Zr", "quadrupole_coupling_size_MHz": 13.2, "highest_NQR_line_MHz": 3.85}, "Mo": {"Vzz_1e21_V_per_m2": -6.53, "asymmetry": 0.7, "isotope": "95Mo", "quadrupole_coupling_size_MHz": 3.47, "highest_NQR_line_MHz": 0.966}, "Ge": {"Vzz_1e21_V_per_m2": -3.05, "asymmetry": 0.34, "Vzz_axis": "towards a neighbouring Mo", "isotope": "73Ge", "quadrupole_coupling_size_MHz": 14.5, "highest_NQR_line_MHz": 2.39}}}, "ground_state": {"method": "r²SCAN", "program": "dft", "energy_above_hull_meV_per_atom": 0, "magnetic_order": "none"}, "notes_on_the_results": {"notes": ["By Löwdin's projections, Ge's p orbital along the axis of Vzz holds 1.09 electrons, and the two across it 1.03 each on average. These counts move charge from anions to cations, so they compare only between sites with like neighbours, and to about 0.03 electron. In our tests an imbalance of under 0.2 electron followed the gradient poorly.", "At Zr and Mo, a coarser mesh of k-points may change the gradient by up to a quarter, or by 0.04 × 10²¹ V/m² where it is small."]}, "run_times": {"this_property": ["r²SCAN single point with electric field gradients (12 atoms, 910 k-points): 12 s on 16 vCPUs (AMD EPYC).", "r²SCAN single point with electric field gradients (12 atoms, 400 k-points): 24 s on 4 vCPUs (AMD EPYC).", "r²SCAN single point (12 atoms, 400 k-points): 38 s on 4 vCPUs (AMD EPYC).", "Together these used 7.3 vCPU-minutes."]}}